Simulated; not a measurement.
{"formula": "La2RuAu", "space_group": "P2/m", "property": "Bader charges", "method": {"name": "r²SCAN, with Bader's analysis of the density", "program": "our DFT code", "known_error": "In our tests on over 100 crystals, our DFT code's and VASP's mean charges of an element differed by 0.01 e in the median, and by about 0.3 e at most, in perchlorates, where our DFT code's match a calculation with all the electrons."}, "notes": ["A Bader charge is not an oxidation state: in a salt it's usually smaller, and in an alloy it also counts how the atoms share the space.", "Our own script averages the atoms' charges, and gives any maximum of the density on a bond between two like atoms of a non-metal or metalloid to those atoms.", "Electrons between the atoms, as in an electride, count as an atom's unless the density has a maximum there.", "The values leave out spin–orbit coupling."], "caution": "The crystal's structure or ground state is in some doubt; see the notes after the results.", "structure": {"cell": {"a": 3.51, "b": 3.787, "c": 7.583, "beta": 98.97}, "sites": [["La", "2m", 0.4097, 0, 0.2287], ["Ru", "1b", 0, 0.5, 0], ["Au", "1f", 0, 0.5, 0.5]], "relaxed_in": "r²SCAN", "starting_structure": "a calculated one from the Alexandria database"}, "values": {"mean_charges_e": {"La": 1.29, "Ru": -1.4, "Au": -1.18}, "mean_basin_volumes_Å3": {"La": 22.0, "Ru": 26.0, "Au": 29.6}}, "ground_state": {"method": "r²SCAN", "program": "our DFT code", "energy_above_hull_meV_per_atom": 62, "magnetic_order": "none"}, "notes_on_the_results": {"notes": ["The remaining notes are on the crystal's structure and ground state.", "Another structure of this formula, one from OQMD in space group Amm2, lies 59 meV per atom below the crystal."]}, "run_times": {"this_property": ["Our DFT code, r²SCAN single point with Bader charges (4 atoms, 2,100 k-points): 20 s on 16 vCPUs (Intel Xeon)."]}}